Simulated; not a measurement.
{"formula": "Sr8CaCu4Re3O24", "space_group": "Pm-3m", "property": "electric field gradients and quadrupole couplings", "method": {"name": "r²SCAN+U (U = 3 eV on Cu)", "program": "dft", "known_error": "In our tests on 74 crystals, none a known magnet or with a U, 83 quadrupole couplings lay typically 10% from the measured ones, but small ones can be far off, and in four salts with nearly degenerate d orbitals Fe's Mössbauer splittings were mostly 1.6 to 3 times too large."}, "notes": ["The gradients are for atoms at rest. Vzz is the tensor's principal value of largest size. A coupling is the size of eQVzz/h, for the isotope's tabulated quadrupole moment Q (Stone, IAEA, INDC(NDS)-0833, 2021). A site's number counts its element's sites in the structure's order. The gradients are calculated with harder PAW data than usual, which can change the gradients at elements other than Re by about a tenth.", "Spin–orbit coupling is left out, which can move the gradients at and beside Re. In our tests it moved some heavy elements' by next to nothing, and Bi's in Bi₂Se₃ by over half.", "The gradients are those of the magnetic state, whose order, uneven filling of the orbitals or slight distortion can give a site a gradient or an asymmetry that the structure's symmetry forbids. Where it makes a site's atoms differ, the largest is given. An NQR line leaves out the hyperfine field of that order, which would split it.", "The remaining notes are on the crystal's structure and ground state.", "In our tests on ten oxides and oxychlorides of divalent Cu, the gap in r²SCAN with a U missed measured ones by 0.4 eV on average, and was from 1.0 too narrow to 0.4 too wide.", "r²SCAN+U can choose the wrong magnetic order, or give one to a crystal that really has none."], "caution": "The crystal's structure or ground state is in some doubt; see the notes after the results.", "structure": {"cell": {"a": 7.992}, "sites": [["Sr", "8g", 0.269, 0.269, 0.269], ["Ca", "1a", 0, 0, 0], ["Cu", "1b", 0.5, 0.5, 0.5], ["Cu", "3c", 0, 0.5, 0.5], ["Re", "3d", 0.5, 0, 0], ["O", "6e", 0.2706, 0, 0], ["O", "6f", 0.2456, 0.5, 0.5], ["O", "12h", 0.2349, 0.5, 0]], "relaxed_in": "r²SCAN+U (U = 3 eV on Cu)", "starting_structure": "a measured one from the Crystallography Open Database"}, "values": {"sites": {"Sr": {"Vzz_1e21_V_per_m2": -1.56, "asymmetry": 0.0, "isotope": "87Sr", "quadrupole_coupling_size_MHz": 11.5, "highest_NQR_line_MHz": 1.92}, "Ca": {"Vzz_1e21_V_per_m2": 0.0}, "Cu1": {"Vzz_1e21_V_per_m2": 0.0}, "Cu2": {"Vzz_1e21_V_per_m2": 22.9, "asymmetry": 0.0, "isotope": "63Cu", "quadrupole_coupling_size_MHz": 122, "highest_NQR_line_MHz": 60.9}, "Re": {"Vzz_1e21_V_per_m2": -21.6, "asymmetry": 0.0, "Vzz_axis": "along ⟨100⟩ (towards a neighbouring O)", "isotope": "187Re", "quadrupole_coupling_size_MHz": 1013, "highest_NQR_line_MHz": 304}, "O1": {"Vzz_1e21_V_per_m2": -1.3, "asymmetry": 0.0, "isotope": "17O", "quadrupole_coupling_size_MHz": 0.804, "highest_NQR_line_MHz": 0.241}, "O2": {"Vzz_1e21_V_per_m2": 12.3, "asymmetry": 0.0, "isotope": "17O", "quadrupole_coupling_size_MHz": 7.59, "highest_NQR_line_MHz": 2.28}, "O3": {"Vzz_1e21_V_per_m2": 3.26, "asymmetry": 0.46, "isotope": "17O", "quadrupole_coupling_size_MHz": 2.02, "highest_NQR_line_MHz": 0.583}}}, "ground_state": {"method": "r²SCAN+U", "program": "dft", "energy_above_hull_meV_per_atom": 59, "magnetic_order": "ferrimagnetic"}, "notes_on_the_results": {"notes": ["Among the atoms of Re, Vzz lies along 3 different directions.", "By Löwdin's projections, Re's d orbitals hold 4.50 electrons, and dxy + dx²−y² − (dxz + dyz)/2 − dz² is 0.00, with z along the axis of Vzz. These counts move charge from anions to cations, so they compare only between sites with like neighbours, and to about 0.03 electron. A positive imbalance makes Vzz more positive, but uneven p orbitals, which aren't counted, often outweigh it.", "The remaining notes are on the crystal's structure and ground state.", "The electrons with a U may settle in several states, and this is the lowest that a search found in this cell."]}, "run_times": {"this_property": ["r²SCAN+U single point with electric field gradients (40 atoms, 5×5×5 k-mesh, spin-polarised, 800 eV cutoff): 47 s on 16 vCPUs (AMD EPYC).", "r²SCAN+U single point (40 atoms, 5×5×5 k-mesh, spin-polarised): 79 s on 16 vCPUs (Intel Xeon).", "Together these used 34 vCPU-minutes."]}}